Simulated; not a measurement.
{"formula": "CeCrBO5", "space_group": "C2/c", "property": "relaxed structure and formation energy", "method": {"name": "r²SCAN+U (U = 1 eV on Ce and 1 eV on Cr)", "program": "dft", "known_error": "On oxides and halides of Ce and uranium in our tests, it missed measured formation enthalpies by 0.04 eV per atom on average."}, "notes": ["A learned potential took the relaxation's first steps, and DFT finished it. No distortion of lower symmetry was looked for, except any that an order of spins or orbitals brings, so the crystal may be unstable against one.", "The hull is built from a list of measured and predicted phases of these elements, in the same method. Most of those were relaxed by a learned potential and then loosely by DFT, which in a few left the potential's cell as it was.", "The energies of the metals with a U, and of O₂, F₂ and Cl₂, each have a shift that is fitted to measured formation enthalpies.", "A label such as O1 counts that element's sites, in the structure's order.", "The formation energy is relative to Ce's fitted energy, Cr's fitted energy, α-rhombohedral B and O₂'s fitted energy.", "Our list of phases has no other structure of this formula, so none was compared.", "In our tests on oxides, the gap in r²SCAN with a U missed measured ones by 0.5 eV on average, and was about as often too wide as too narrow.", "r²SCAN+U can choose the wrong magnetic order, or give one to a crystal that really has none."], "structure": {"cell": {"a": 6.286, "b": 8.409, "c": 6.712, "beta": 111.44}, "sites": [["Ce", "4e", 0, 0.3429, 0.25], ["Cr", "4a", 0, 0, 0], ["B", "4e", 0, 0.6855, 0.25], ["O", "4e", 0, 0.0922, 0.25], ["O", "8f", 0.1067, 0.2153, 0.6307], ["O", "8f", 0.1666, 0.4245, 0.9126]], "relaxed_in": "r²SCAN+U (U = 1 eV on Ce and 1 eV on Cr)", "before_relaxation": {"source": "a calculated one from the Alexandria database", "space_group": "C2/c", "cell": {"a": 6.357, "b": 8.486, "c": 6.823, "beta": 111.53}, "sites": [["Ce", "4e", 0, 0.3433, 0.25], ["Cr", "4a", 0, 0, 0], ["B", "4e", 0, 0.6849, 0.25], ["O", "4e", 0, 0.0954, 0.25], ["O", "8f", 0.1082, 0.2159, 0.6332], ["O", "8f", 0.1643, 0.4256, 0.9106]]}}, "values": {"formation_energy_eV_per_atom": -2.916, "energy_above_hull_meV_per_atom": 91, "band_gap_eV": 0.61, "gap_is_direct": true, "least_direct_gap_eV": 0.61, "density_g_per_cm3": 5.69, "volume_Å3_per_atom": 10.32, "magnetic_order": "ferromagnetic", "kind_of_order_is_decided_in_this_method": true, "net_moment_μB_per_formula_unit": 3.0, "dimensions_of_bonding": 3, "is_polar": false, "nearest_neighbours_Å": {"B–O": 1.48, "Cr–O": 1.85, "Ce–O": 2.11}, "neighbours": {"Ce": "9 O at 2.11 to 2.90 Å [2 more O at 3.51 Å]", "Cr": "6 O (2 at 1.85, 2 at 2.02 and 2 at 2.06 Å) [CrO₆ octahedron, uneven bonds, angles 85 to 95°]", "B": "4 O (2 at 1.48 and 2 at 1.52 Å)", "O1": "2 Cr at 1.85 Å (130° apart) and 1 Ce at 2.11 Å", "O2": "1 B at 1.48 Å, 1 Cr at 2.02 Å (B–O–Cr 127°) and 2 Ce at 2.35 and 2.62 Å", "O3": "1 B at 1.52 Å, 1 Cr at 2.06 Å and 2 Ce at 2.30 and 2.90 Å"}, "shortest_distances_of_other_pairs_Å": {"Ce–B": 2.88, "Ce–Cr": 3.25, "Cr–Cr": 3.36, "Ce–Ce": 3.98}, "lowest_mixture_of_other_formulas": [{"formula": "CrBO3", "space_group": "R-3c", "share_of_atoms": 0.625, "formation_energy_eV_per_atom": -2.55, "structure_is_from": "the Materials Project"}, {"formula": "CeO2", "space_group": "Fm-3m", "share_of_atoms": 0.375, "formation_energy_eV_per_atom": -3.768, "structure_is_from": "the Materials Project"}], "energy_above_that_mixture_meV_per_atom": 91}, "notes_on_the_results": {"notes": ["Through its 9 O, Ce shares edges with 4 Ce, 4 Cr and 3 B, and corners with 2 Cr and 2 B. Through its 6 O, Cr shares edges with 4 Ce, and corners with 2 Ce, 2 Cr (Cr–O–Cr 130°) and 4 B. Through its 4 O, B shares edges with 3 Ce, and corners with 2 Ce and 4 Cr.", "The relaxed crystal is itself among the listed phases, one from Alexandria.", "Occupations of the f and d shells' natural orbitals, out of 1 for each spin, with U = 1 eV on Ce and 1 eV on Cr: Ce, majority 0.17, 0.16, 0.07, 0.05, 0.04, 0.03 × 2 and minority 0.09, 0.08, 0.05, 0.04, 0.03, 0.02 × 2; Cr, majority 0.97, 0.96, 0.95, 0.34, 0.29 and minority 0.27, 0.22, 0.11, 0.10, 0.08.", "The band gap is direct, at a point near k = (0, 0.5, 0). Both edges of the gap belong to the majority spin. The conduction bands are as low at a point near k = (0, 0.29, 0), to within 0.01 eV. Here k is in the reciprocal axes of the conventional cell."]}, "run_times": {"relaxation_and_ground_state": ["The learned potential PET-OMat, first guess at the structure, which DFT may not use (16 atoms): 12 s on 4 vCPUs (AMD EPYC).", "r²SCAN+U single point, 18 runs: from 15 s (16 atoms, 84 k-points, spin-polarised, light settings) to 3.9 min (32 atoms, 48 k-points, spin-polarised, light settings) on 4 vCPUs, summing to 25 min.", "r²SCAN+U single point, 2 runs (spin-polarised): 54 s (32 atoms, 192 k-points) and 2.0 min (64 atoms, 24 k-points, light settings) on 16 vCPUs.", "r²SCAN+U single point (64 atoms, 96 k-points, spin-polarised): 7.2 min on 32 vCPUs (AMD EPYC).", "r²SCAN+U relaxation (16 atoms, 120 k-points, spin-polarised, 7 steps): 2.2 min on 4 vCPUs (Intel Xeon 6975P-C).", "r²SCAN+U single point with band energies (16 atoms, 384 k-points, bands at 230 k-points, spin-polarised): 11 s on one H100 GPU.", "r²SCAN+U single point with band energies (16 atoms, 384 k-points, bands at 56 k-points, spin-polarised): 94 s on 4 vCPUs (AMD EPYC 9R45).", "r²SCAN+U single point with band energies (16 atoms, 384 k-points, bands at 17 k-points, spin-polarised): 25 s on 16 vCPUs (AMD EPYC).", "Together these used 6.7 vCPU-hours and 11 s of an H100."]}}